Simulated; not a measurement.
{"property": "core-level binding energies and their shifts (XPS)", "molecule": "GaMe3", "molecule_name": "trimethylgallium", "structure_from": "One conformer of a single free molecule, which r²SCAN+rVV10 in our DFT code relaxed from the learned potential OrbMol's. Some such vapours are largely dimers, and some of these compounds may never have been made.", "series": ["Core levels of compounds of Ga, as free molecules, changing the ligands", "Core levels of the compounds MMe3, as free molecules, changing the central atom M"], "definition": "A binding energy is the energy that takes one electron out of that atom's core shell, with the other electrons relaxed and the nuclei held, as in the main line of an X-ray photoelectron spectrum (XPS). It counts from the vacuum level. A shift is this line less the other, so that a positive one is a higher binding energy. Its initial-state part is the change in the depth of the shell's Kohn–Sham level without a hole, and its final-state part is the rest, which is negative where the hole is better screened. Satellites, multiplets and vibrations are left out.", "method": "Plane-wave PAW DFT in VASP 6.6.1, in r²SCAN, HSE06, RPBE and PBEsol, all on that one structure, with a cutoff of 450 eV, real-space projectors, Gaussian smearing of 0.05 eV and a cube 16 Å wide, with the Coulomb kernel cut off. The PAW files are Ga_d, C and H. Each energy is the difference of two self-consistent total energies, with and without the hole (ΔSCF). The hole is spherical and has no spin, and the rest of the core is frozen. The runs have no spin. The electron leaves the molecule. With a hole the bands' fillings are held, with few or no empty bands, so VASP's warnings of too few bands and of their order are expected. The energy is minimised until a step gains under 3 meV, or for at most 40 steps (twice, if those still gain over 30), in PBEsol from the ground state's orbitals, and then in each other functional from the last one's. That aims at the state which grows out of the ground state, though where the hole pulls an empty level down, electrons can drift into it. Charges are Bader's, from critic2, and count the hole's own. They're only a rough guide to a shift, since a hole makes its atom's basin swell, and the border between two atoms of one element moves easily.", "scale": "The calculation gives only differences, so each functional is made to match one measured line of each element, which no shift depends on: Ga 2p3/2 at 1116.4 eV from the Fermi level in gallium (as given by the X-Ray Data Booklet), with HSE06 made to match r²SCAN on GaMe3 gas instead; C 1s at 290.84 eV in CH4 gas (as given by Wang and Chong, 2025). ", "known_errors": "Our lab check was on free molecules. r²SCAN missed 90 measured shifts between two gases or two atoms of one by 0.14 eV on average, or 7% of their mean size (HSE06 by 0.16 eV, RPBE by 0.21 eV and PBEsol by 0.17 eV), and by 0.8 at most, and had the right sign in 86 of the 86 of 0.2 eV or more. That met our own marks. It didn't cover all of this molecule's elements. The scale of Ga is set in a metallic crystal, and carries over to other materials less well. On such scales r²SCAN's binding energies of gases were off from measurements by -0.1 to +0.1 eV for Sn, -1.2 to -0.3 eV for Ti, -1.1 to -0.3 eV for Cr, +0.3 to +0.4 eV for Fe and +0.2 to +0.9 eV for Co (at most 0.3%), and no other element was tested. A distance between such a line and another element's has that error too, and shifts between like compounds should be surer. On the molecules by which we chose the PAW files, r²SCAN's shifts differed on average from those of all-electron PySCF, whose whole core relaxes, by 0.04 eV for Ga (2%; 4 molecules; 0.29 eV in the final-state part alone) and 0.05 eV for C (1%; 10 molecules; 0.03 eV in the final-state part alone). A line also depends on its structure: bonds 0.02 Å shorter moved one molecule's Hf 4f by 0.22 eV.", "second_code": "PySCF repeated the shifts on the same structures, also with a spherical hole that has no spin, but always in the line's own shell, and with the whole core relaxed. Its r²SCAN has all electrons, scalar relativity (X2C), and Dyall's triple-zeta basis, with its core functions on the hole's atom. That missed 84 of our check's measured shifts by 0.14 eV on average, or 7%, where VASP's r²SCAN missed them by 0.13.", "lines": [{"line": "Ga 2p3/2", "atom": "Ga1", "which_is": "Ga bonded to 3 C", "atoms_like_it_with_itself": 1, "bond_lengths_ang": {"C": [1.96, 1.96, 1.96]}, "binding_energy_eV": {"r²SCAN": 1123.16, "HSE06": 1123.16, "RPBE": 1123.01, "PBEsol": 1123.07}, "in_r²SCAN": {"bader_charge_without_and_with_the_hole_e": [1.25, 1.52]}}, {"line": "C 1s", "atom": "C2", "which_is": "C bonded to 3 H and Ga", "atoms_like_it_with_itself": 3, "bond_lengths_ang": {"H": [1.09, 1.09, 1.09], "Ga": [1.96]}, "binding_energy_eV": {"r²SCAN": 289.58, "HSE06": 289.6, "RPBE": 289.56, "PBEsol": 289.67}, "shifts": [{"from": "free CH4's C bonded to 4 H", "eV": {"r²SCAN": -1.26, "HSE06": -1.25, "RPBE": -1.28, "PBEsol": -1.17}, "initial-state_part_in_r²SCAN_eV": -0.19, "final-state_part_in_r²SCAN_eV": -1.07}], "that_shift_in_PySCF": {"eV": {"r²SCAN": -1.27}}, "in_r²SCAN": {"bader_charge_without_and_with_the_hole_e": [-0.43, -1.2]}}], "agreement_of_the_functionals": {"shifts_whose_sign_they_agree_on": 1, "shifts_whose_sign_they_disagree_on": 0, "their_mean_span": "0.12 eV, or 9% of the shifts' mean size"}, "structure": {"about": "In Å. The atoms with lines are numbered.", "atoms": ["Ga1 0.00 0.00 0.00", "C2 1.16 1.52 0.44", "C -1.62 0.28 -1.06", "H -2.50 0.01 -0.47", "H -1.62 -0.38 -1.94", "H -1.74 1.30 -1.41", "H 1.64 1.89 -0.48", "H 1.94 1.27 1.15", "H 0.57 2.35 0.84", "C 0.47 -1.80 0.63", "H 0.45 -1.82 1.72", "H -0.21 -2.57 0.26", "H 1.48 -2.05 0.33"]}, "run_times": ["a molecule's ground state and core hole in PySCF, in r²SCAN, 2 runs (13 atoms): 109 to 111 s each on 16 vCPUs (AMD EPYC, Intel Xeon)."]}